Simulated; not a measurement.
{"subject": "GaAs with O on 1.56% of the As sites (3.4×10²⁰ cm⁻³)", "series": ["Dopants on 1.56% of the As sites of GaAs (3.4×10²⁰ cm⁻³)", "O on As in GaAs"], "host": {"name": "GaAs", "space_group": "F-43m", "conventional_vectors_ang": {"a": [5.668, 0.0, 0.0], "b": [0.0, 5.668, 0.0], "c": [0.0, 0.0, 5.668]}, "about": "Its lattice was relaxed beforehand in our DFT code, with r²SCAN.", "conduction_edge_at": "Γ", "valence_edge_at": "Γ"}, "cell": {"about": "One neutral dopant in a periodic cell with the undoped lattice, so the dopants form an ordered array, all of them substitutional, with no pairs, clusters or compensating defects. It doesn't show whether so much can be dissolved, or how much of it would be active in a real sample. In particular, one neutral dopant can't form a negative DX centre by taking another's electron.", "formula": "Ga64As63O", "nearest_dopants_apart_ang": 16.0, "vectors_ang": [[0.0, 11.336, 11.336], [11.336, 0.0, 11.336], [11.336, 11.336, 0.0]]}, "structure": {"method": "r²SCAN in VASP 6.6.1 (our patched build), on a k-mesh of 3×3×3, through Γ, with our own optimiser. PBEsol first relaxed 6 starts with no symmetry in a cell of 64 atoms: the dopant on its site, with its neighbours moved out or in, with a bond broken in either of two ways, and shaken. r²SCAN then relaxed the lowest few there, each with the symmetry that it nearly had, and the best once more with no symmetry and a bond stretched. The lowest, and up to three others that might be lower at this concentration, were then relaxed in this cell. A form with less symmetry is taken only if it's lower by about 0.03 eV. In r²SCAN, a dopant whose valence differs from the replaced atom's began with a moment, and unless one is given lost it, or was lower without it. A hybrid's own relaxation, which wasn't run, might trap a carrier that this leaves free.", "site": "As site, beside 4 Ga", "point_group": "-43m", "keeps_the_site's_symmetry": true, "dopant's_move_ang": 0.0, "bonds_ang": ["Ga 2.166", "Ga 2.166", "Ga 2.166", "Ga 2.166"], "the_replaced_atom's_bonds_ang": ["Ga 2.454", "Ga 2.454", "Ga 2.454", "Ga 2.454"], "atoms_near_the_dopant_ang": ["O 0.000 0.000 0.000", "Ga 1.251 1.251 -1.251", "Ga -1.251 -1.251 -1.251", "Ga 1.251 -1.251 1.251", "Ga -1.251 1.251 1.251", "As 2.778 2.778 0.004", "As -2.778 -2.778 0.004", "As 2.778 0.004 2.778", "As -0.004 -2.778 2.778", "As -2.778 0.004 -2.778", "As -0.004 2.778 -2.778", "As 0.004 2.778 2.778", "As -2.778 -0.004 2.778", "As -2.778 2.778 -0.004", "As 0.004 -2.778 -2.778", "As 2.778 -0.004 -2.778", "As 2.778 -2.778 -0.004"]}, "lattice_strain": {"method": "r²SCAN in VASP 6.6.1 (our patched build): the doped cell's stress, less the undoped cell's and corrected for the plane waves' cutoff and the forces left on its atoms, over the host's stiffness. This is the strain that would free the cell, to first order, averaged over the dopant's orientations. It includes the free carriers' own effect. The bands below are at the undoped lattice, and the gap's further change is the undoped host's under this strain, in r²SCAN.", "known_error": "Against measured lattices, for 17 dopants in Si, Ge, diamond, GaAs, GaSb and two oxides, the median error in the strain over the dopants' density was 0.25 Å³, or 9%, with every sign right, which passed our check. In those oxides, Nb's in SrTiO₃ was 1% too large, and Sn's in In₂O₃ 37% too small. It has no layered host.", "mean_linear_strain_percent": -0.23, "linear_strain_over_the_dopants'_density_ang3": -6.7, "gap's_further_change_eV": 0.055}, "bands": {"method": "Each method is a self-consistent run in VASP 6.6.1 (our patched build) on the structure above, with a Gaussian smearing of 0.08 eV and no spin–orbit coupling. Our own script unfolds its orbitals by projecting them on the host's Bloch states. A doped cell's band edge is where most of the weight of the host's edge state has gone, so the dopant's own states may lie in the gap beyond it. Where the dopant splits degenerate states, an edge or valley is the mean of those that fold onto one k-point of the cell. Changes are from the same cell with no dopant, and an edge's own shift is against the mean potential at the cores of the host's atoms beyond the dopant's neighbours. A share on an atom is that of the weight within all the atoms' spheres. Carriers count as free where over half of their orbital (or 35%, if that gives a whole number of them) lies on the host's few states nearest the edge, or nearly all on its nearest dozen, and the edge itself holds some. Two filled orbitals that share one such state evenly count as one. The plane waves reach 430 eV, with the PAW files As_GW, Ga_d_GW and O_GW. Levels are from the doped cell's valence edge, and their ranges are over the k-points that were run. The dopant's own are the states with over a quarter of their weight on it, within the energies that were looked at. For these levels, an edge that isn't well defined is taken as the undoped cell's, aligned by the potential at the cores, or, in a cell with no free carriers or partly filled band, as its lowest empty level, if that is higher.", "known_error": "Which of a dopant's carriers are bound, and its own levels, weren't checked against measurements, and one dopant in a cell can't be a mixture of charge states. Mo on 6.25% of In₂O₃'s In sites has no free electrons here in HSE06, though measured Mo-doped films have 2 to 5×10²⁰ cm⁻³. In our tests on F in ZnO and Al in Si, a cutoff of 620 eV with finer grids moved the meta-GGAs' change of gap, Fermi level and mass by at most 1%. For Al in 54 atoms of Si, a finer k-mesh moved HSE06's by 3%, 1% and under 1%. The array's shape matters. For 147 dopants in two shapes of cell, scaled to one concentration, r²SCAN's change of gap differed by a median of 0.012 eV (28% of it), and for one in ten by over 0.04 eV, or more than its own size. ", "r²SCAN, a meta-GGA": {"k_mesh": "3×3×3, through Γ", "spin": "It was started with a moment, and lost it.", "outcome": "It gives no free carriers to the host's bands. The Fermi level lies in a partly filled band of the dopant's own making.", "conduction_edge": {"note": "It isn't well defined, since the dopant spreads its weight over levels that lie well apart.", "split_between": [{"shift_eV": -0.798, "weight_percent": 29}, {"shift_eV": 0.173, "weight_percent": 63}]}, "valence_edge": {"shift_eV": -0.035, "weight_kept_percent": 95, "on_the_dopant_percent": 0.5}, "next_valleys": [{"band": "conduction", "at": "L", "from_the_edge_when_undoped_eV": 0.41, "change_eV": null}], "conduction_band_at_the_level_that_one_electron_for_each_dopant_would_reach": {"slope_over_the_undoped_band's": 0.85, "at_each_pair_of_k_points": [0.8, 0.83, 0.83, 0.89], "with_only_the_seven_nearest_put_down_to_the_array": 0.82, "with_the_array's_own_slowing": 0.77, "weight_kept_percent": 88, "on_the_dopant_percent": 2.5, "mostly_in_its_shell": "p", "on_the_replaced_atom_when_undoped_percent": 0.6}, "impurity_bands_in_the_gap": [{"mean_eV": 0.79, "range_eV": [0.16, 0.95], "filled_percent": 50, "on_the_dopant_percent": 7, "on_its_neighbours_percent": 33, "can_hold_electrons": 2}], "energies_looked_at_eV": [-1.2, 3.1]}, "TASK, a meta-GGA made for band gaps": {"k_mesh": "3×3×3, through Γ", "spin": "It was started with a moment, and lost it.", "outcome": "It gives no free carriers to the host's bands. The Fermi level lies in a partly filled band of the dopant's own making.", "conduction_edge": {"note": "It isn't well defined, since the dopant spreads its weight over levels that lie well apart.", "split_between": [{"shift_eV": -0.963, "weight_percent": 24}, {"shift_eV": 0.147, "weight_percent": 67}]}, "valence_edge": {"shift_eV": -0.035, "weight_kept_percent": 96, "on_the_dopant_percent": 0.4}, "next_valleys": [{"band": "conduction", "at": "L", "from_the_edge_when_undoped_eV": 0.338, "change_eV": null}], "conduction_band_at_the_level_that_one_electron_for_each_dopant_would_reach": {"slope_over_the_undoped_band's": 0.72, "at_each_pair_of_k_points": [0.66, 0.7, 0.69, 0.8], "with_only_the_seven_nearest_put_down_to_the_array": 0.69, "with_the_array's_own_slowing": 0.63, "weight_kept_percent": 87, "on_the_dopant_percent": 3.0, "mostly_in_its_shell": "p", "on_the_replaced_atom_when_undoped_percent": 0.6}, "impurity_bands_in_the_gap": [{"mean_eV": 1.19, "range_eV": [0.61, 1.34], "filled_percent": 50, "on_the_dopant_percent": 8, "on_its_neighbours_percent": 34, "can_hold_electrons": 2}], "energies_looked_at_eV": [-1.2, 3.6]}, "LAK, a meta-GGA made for gaps and bonding": {"k_mesh": "3×3×3, through Γ", "spin": "It was started with a moment, and lost it.", "outcome": "It gives no free carriers to the host's bands. The Fermi level lies in a partly filled band of the dopant's own making.", "conduction_edge": {"note": "It isn't well defined, since the dopant spreads its weight over levels that lie well apart.", "split_between": [{"shift_eV": -0.979, "weight_percent": 22}, {"shift_eV": 0.121, "weight_percent": 67}]}, "valence_edge": {"shift_eV": -0.033, "weight_kept_percent": 96, "on_the_dopant_percent": 0.4}, "next_valleys": [{"band": "conduction", "at": "L", "from_the_edge_when_undoped_eV": 0.271, "change_eV": null}], "conduction_band_at_the_level_that_one_electron_for_each_dopant_would_reach": {"slope_over_the_undoped_band's": 0.77, "at_each_pair_of_k_points": [0.71, 0.75, 0.73, 0.84], "with_only_the_seven_nearest_put_down_to_the_array": 0.73, "with_the_array's_own_slowing": 0.67, "weight_kept_percent": 89, "on_the_dopant_percent": 3.1, "mostly_in_its_shell": "p", "on_the_replaced_atom_when_undoped_percent": 0.6}, "impurity_bands_in_the_gap": [{"mean_eV": 1.02, "range_eV": [0.47, 1.16], "filled_percent": 50, "on_the_dopant_percent": 7, "on_its_neighbours_percent": 36, "can_hold_electrons": 2}], "energies_looked_at_eV": [-1.2, 3.4]}, "no_result": {"HSE06": "It wasn't run in this cell."}, "agreement": "The methods agree on the number of free carriers."}, "run_times": ["PBEsol relaxation of a doped cell in VASP, 6 runs (64 atoms): 219 to 923 s each on 8 vCPUs (AMD EPYC, Intel Xeon).", "r²SCAN relaxation of a doped cell in VASP, 8 runs (64 to 128 atoms): 1,278 to 6,938 s each on 32 vCPUs (AMD EPYC, Intel Xeon).", "r²SCAN bands of the doped cell in VASP, 2 runs (128 atoms): 3,387 to 4,423 s each on 32 vCPUs (AMD EPYC).", "r²SCAN bands of the undoped cell in VASP (128 atoms): 3,334 s on 32 vCPUs (Intel Xeon).", "TASK bands of the doped cell in VASP (128 atoms): 10,717 s on 32 vCPUs (AMD EPYC).", "TASK bands of the undoped cell in VASP (128 atoms): 2,604 s on 32 vCPUs (AMD EPYC).", "LAK bands of the doped cell in VASP (128 atoms): 10,052 s on 32 vCPUs (AMD EPYC).", "LAK bands of the undoped cell in VASP (128 atoms): 3,151 s on 32 vCPUs (AMD EPYC).", "r²SCAN stress of the doped cell in VASP (128 atoms): 12,849 s on 32 vCPUs (AMD EPYC).", "r²SCAN stress of the undoped cell in VASP (128 atoms): 3,345 s on 32 vCPUs (AMD EPYC)."]}